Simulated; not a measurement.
{"step": "SiClN(CH3)2* → SiN(CH3)2* + Cl*", "face": "IrSi(011)", "about": "Part of a network of reactions for the thermal atomic layer deposition of IrSi on itself. The slab was cut from the crystal at rev-vdW-DF2's lattice (a = 5.556, b = 3.295, c = 6.265 Å), and is 7.4 Å thick, with its lowest 50% of atoms held and Si outermost. In rev-vdW-DF2 it had the lowest surface energy, by only 1 to 3%, of 38 endings of 9 low-index faces that aren't polar, each in its smallest cell, at chemical potentials midway between those of the film's equilibria with its two neighbouring solids. In rev-vdW-DF2's tests of this slab with Cl, CO and an adatom, a finer k-mesh than the energies' moved an energy of adsorption by up to 0.03 eV (1.6%), and more held layers by 0.07 eV (4.1%), where the percentages are of those energies' mean size.", "method": "Plane-wave PAW DFT in our DFT code. rev-vdW-DF2 made the structures and vibrations, from starts that learned potentials proposed, and r²SCAN+rVV10, optB88-vdW and RPBE are single points on those structures. optB88-vdW is close kin to rev-vdW-DF2, so their agreement shows little, and RPBE has no dispersion, so it binds large fragments too weakly. A star marks what is adsorbed. Each fragment is alone in its cell on a clean face, where a film that grows is crowded and rough. Energies are electronic, with no zero-point energy unless they say so. The slab is Ir48Si48, with its lowest 48 atoms held, in a cell of 1.57 nm² by 25 Å, with a dipole correction. Its k-mesh is 2×2 shifted for structures and 2×2 shifted for energies, which are extrapolated from a Gaussian smearing of 0.2 eV. Each energy had a search for lower electronic states. rev-vdW-DF2's also tested for a magnet, and the other methods have spin only where it found one. Wavenumbers are with the slab held still, so by the reduced mass the stretch of a bond to one of its atoms is too low, by up to about half where that atom is much the lighter. Reactants and products are each at their lowest found, and apart, from runs that aren't among those timed here. Atoms count as bonded within 1.22 times the sum of their covalent radii plus 0.1 Å, and hollows of different stacking aren't told apart.", "search": "The learned potential PET-MAD began 18 scans and 40 guesses with the bonds half made, and refined the lowest, which it also tried at 24 other places. Another learned potential climbed from 32 copies of the lowest tops. DFT tried 4 of the lowest paths, and a lower one may exist. Moves between sites and conformers are taken to be faster than the step. One calculator jumped between all these structures, which is the likely cause of any warning on its trajectory's energy.", "known_errors": ["Against 15 barriers of small molecules on Ru, Rh, Ir and NiAl, derived from measurements (three are those of functionals that match molecular beams, one of them RPBE), the mean absolute error was 0.41 eV (46% of the mean size) in rev-vdW-DF2, 0.50 (55%) in r²SCAN+rVV10, 0.35 (39%) in optB88-vdW and 0.16 (18%) in RPBE. On average rev-vdW-DF2 put the 7 from the gas 0.56 eV (77%) too low, the 5 splittings on the surface 0.29 eV (31%) too low and the 3 recombinations 0.28 eV (22%) too high. In rev-vdW-DF2, 29 differences between them of over 0.2 eV (0.87 on average) were 58% off, and 86% had the right sign. So rev-vdW-DF2 missed our pass mark (0.2 eV and 25%, with differences under 50% off and 85% right in sign). RPBE met it. Trends between faces are barely tested. No measured case had a halogen, a precursor or a large ligand, or was on Mo or a silicide.", "A random 162 steps were searched again on PET-MAD alone, about three times as hard and from another seed. In rev-vdW-DF2 its top was over 0.1 eV lower (about 14% of a typical barrier) in 24, and that much higher in 11. Only 10 of the lower ones were converged saddles that lead to the products, and those were at most 0.5 eV lower.", "As a test of the program alone, VASP made r²SCAN+rVV10 single points on the same structures for 1099 steps of smaller fragments without spin. Its barriers differed from our DFT code's by a mean 0.004 eV (0.6% of their mean size), and by at most 0.03."], "outcome": "The top is a saddle that was converged on DFT's forces, with a negative curvature along its mode. DFT relaxations from its two sides gave the structures before and after it. Those could stop at 0.05 eV/Å, so either may be a shelf and no true minimum.", "top_above_the_reactants_eV": {"rev-vdW-DF2": 0.69, "r²SCAN+rVV10": 0.82, "optB88-vdW": 0.72, "RPBE": 0.86, "range": "0.17 eV, 22% of their mean size (0.13 eV without RPBE)"}, "reaction_energy_eV": {"rev-vdW-DF2": 0.38, "r²SCAN+rVV10": 0.46, "optB88-vdW": 0.39, "RPBE": 0.37, "range": "0.09 eV, 23% of their mean size (0.08 eV without RPBE)", "signs": "agree"}, "rates": {"about": "By transition-state theory, at kT/h over the highest in free energy of the top and the two sides, with no tunnelling, diffusion or count of equivalent paths. Where two fragments meet, a constant is per site, and is to be multiplied by both coverages. The adsorbate's atoms vibrate harmonically on a rigid slab, with imaginary modes and those under 50 cm⁻¹ raised to that, which understates the entropy of what is loosely bound.", "°C": [200, 300, 400], "forward": {"rev-vdW-DF2_zero_point_change_to_the_top_eV": -0.03, "rev-vdW-DF2_prefactor_over_the_top_at_300_°C_per_s": "2.9e+12", "log10_rate_constant_per_s": {"rev-vdW-DF2": [5.4, 6.6, 7.5], "r²SCAN+rVV10": [4.0, 5.5, 6.6], "optB88-vdW": [5.0, 6.3, 7.3], "RPBE": [3.5, 5.1, 6.2], "range": [1.9, 1.5, 1.3], "range_without_RPBE": [1.4, 1.1, 0.9]}}, "backward": {"rev-vdW-DF2_zero_point_change_to_the_top_eV": 0.01, "rev-vdW-DF2_prefactor_over_the_top_at_300_°C_per_s": "8.8e+11", "log10_rate_constant_per_s": {"rev-vdW-DF2": [8.6, 9.2, 9.6], "r²SCAN+rVV10": [8.1, 8.7, 9.2], "optB88-vdW": [8.2, 8.9, 9.3], "RPBE": [6.6, 7.5, 8.2], "range": [2.0, 1.7, 1.4], "range_without_RPBE": [0.5, 0.5, 0.4]}}}, "in_rev-vdW-DF2": {"apart": {"SiClN(CH3)2*": "N to 1 Si; Si to 2 Ir and 1 Si", "SiN(CH3)2*": "N to 1 Si; Si to 2 Ir and 1 Si", "Cl*": "Cl to 1 Si"}, "along_the_path": {"before": {"eV_against_the_top_on_the_structures_mesh": -0.7, "parting_Si10–Cl11_Å": 2.09, "bonded": "N to 1 Si; Si to 2 Ir and 1 Si"}, "top": {"eV_against_the_top_on_the_structures_mesh": 0.0, "parting_Si10–Cl11_Å": 2.51, "bonded": "N to 1 Si; Si to 2 Ir and 1 Si; Cl to 1 Si"}, "after": {"eV_against_the_top_on_the_structures_mesh": -0.36, "parting_Si10–Cl11_Å": 3.96, "bonded": "N to 1 Si; Si to 2 Ir and 1 Si; Cl to 1 Si"}}, "at_the_top": {"bonds_to_the_slab_Å": {"N5–Si(s)": [1.91], "Si10–Ir(s)": [2.35, 2.49], "Si10–Si(s)": [2.81], "Cl11–Si(s)": [2.37]}, "own_bonds_Å": {"C1–N5": 1.49, "N5–C6": 1.49, "N5–Si10": 2.0, "Si10–Cl11": 2.51}, "bader_charge_e": -0.12, "bader_charges_e": {"C1": 0.29, "N5": -1.48, "C6": 0.27, "Si10": 1.26, "Cl11": -0.64}, "work_function_eV": {"clean": 4.95, "with_it": 4.45}, "d_band_centre_of_the_bonded_atoms_when_clean_eV": -2.11, "largest_move_of_a_slab_atom_Å": 0.29, "wavenumbers_cm-1": "90i 89 102 135 187 205 227 232 247 289 307 320 344 449 486 872 1002 1073 1095 1142 1203 1384 1409 1418 1427 1439 1446 2922 2932 2997 3004 3013 3032", "structure_Å": "C1 0.00 0.00 2.77; H2 -0.23 0.97 2.32; H3 0.54 0.16 3.72; H4 -0.94 -0.53 2.96; N5 0.83 -0.82 1.85; C6 0.99 -2.18 2.43; H7 1.45 -2.09 3.43; H8 1.62 -2.80 1.78; H9 0.00 -2.66 2.52; Si10 2.62 -0.16 1.27; Cl11 2.24 2.12 2.25; Si(s) 0.14 -0.72 0.07; Ir(s) 2.06 0.47 -0.93; Ir(s) 4.12 -1.37 -0.31; Si(s) 1.45 2.69 0.09"}}, "run_times": ["a search for a fragment's poses with the learned potential PET-MAD (107 atoms): 640 s on 16 vCPUs (AMD EPYC).", "a search for a step's saddles with the learned potential PET-MAD (107 atoms): 754 s on 16 vCPUs (AMD EPYC).", "rev-vdW-DF2 search for a saddle and its ends in our DFT code, with the learned potential PET-MAD choosing the steps, 2 runs (107 atoms): 463 to 1,234 s each on 16 vCPUs (AMD EPYC, Intel Xeon).", "rev-vdW-DF2 relaxation of a slab in our DFT code (96 atoms): 55 s on 16 vCPUs (AMD EPYC).", "rev-vdW-DF2 single point on a slab in our DFT code, with a search for lower electronic states, 3 runs (96 to 107 atoms): 29 to 271 s each on 16 vCPUs (AMD EPYC).", "r²SCAN+rVV10 single point on a slab in our DFT code, with a search for lower electronic states, 2 runs (96 to 107 atoms): 116 to 462 s each on 16 vCPUs (AMD EPYC, Intel Xeon).", "optB88-vdW single point on a slab in our DFT code, with a search for lower electronic states, 2 runs (96 to 107 atoms): 31 to 41 s each on 16 vCPUs (AMD EPYC).", "RPBE single point on a slab in our DFT code, with a search for lower electronic states, 2 runs (96 to 107 atoms): 21 to 76 s each on 16 vCPUs (AMD EPYC).", "searches for saddles and their ends with a learned potential, and not DFT (107 atoms): 11 s on one shared H100.", "rev-vdW-DF2 force constants of an adsorbate by finite differences in our DFT code, 2 runs (107 atoms): 701 to 816 s each on 16 vCPUs (AMD EPYC)."]}